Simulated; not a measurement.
{"formula": "C24H16Br4Cu2FeN8", "space_group": "P-1", "property": "band gap", "method": {"name": "HSE06, without phonons or spin–orbit coupling, but for the values that name the coupling", "program": "dft", "known_error": "In our tests on eight compounds of Cr, Fe, Co or Ni without moments, HSE06's gap was always wider than the measured one, by 0.5 to 2.3 eV, about as much as it lay above plain r²SCAN's."}, "notes": ["If this gap lies between the filled and the empty d levels of Fe, HSE06 may overstate it, since in pyrite it sets such levels over 1 eV farther apart than GW does (Zhang and Jiang, 2021, Front. Chem. 9, 747972).", "Coordinates of k are in the reciprocal axes of the conventional cell."], "caution": "The crystal's structure or ground state is in some doubt; see the notes after the results.", "values": {"band_gap_eV": 3.13, "gap_type": "indirect, but nearly direct", "valence_top_at": "zone-boundary point k = (0.5, 0.5, 0.5)", "conduction_bottom_at": "zone-boundary point k = (0, 0, 0.5)", "least_direct_gap_eV": 3.16, "least_direct_gap_at": "zone-boundary point k = (0, 0, 0.5)", "band_gap_with_spin_orbit_eV": 3.12}, "structure": {"cell": {"a": 7.65, "b": 8.305, "c": 10.06, "alpha": 88.36, "beta": 90.59, "gamma": 89.23}, "sites": [["Cu", "2i", 0.506, 0.7118, 0.8185], ["Fe", "1a", 0, 0, 0], ["C", "2i", 0.0097, 0.4497, 0.7908], ["C", "2i", 0.0129, 0.674, 0.1161], ["C", "2i", 0.0558, 0.1331, 0.7315], ["C", "2i", 0.0624, 0.4133, 0.6636], ["C", "2i", 0.0834, 0.2523, 0.6348], ["C", "2i", 0.2979, 0.8102, 0.8727], ["C", "2i", 0.2814, 0.1857, 0.1477], ["C", "2i", 0.4133, 0.7259, 0.3775], ["C", "2i", 0.42, 0.5659, 0.3428], ["C", "2i", 0.458, 0.3634, 0.8585], ["C", "2i", 0.4674, 0.8462, 0.2897], ["C", "2i", 0.4683, 0.2009, 0.8319], ["N", "2i", 0.0118, 0.1699, 0.8561], ["N", "2i", 0.1835, 0.8831, 0.9193], ["N", "2i", 0.1674, 0.1152, 0.0991], ["N", "2i", 0.4854, 0.5212, 0.2261], ["H", "2i", 0.0131, 0.426, 0.183], ["H", "2i", 0.052, 0.6507, 0.0156], ["H", "2i", 0.0722, 0.0068, 0.7112], ["H", "2i", 0.0874, 0.508, 0.5904], ["H", "2i", 0.3727, 0.4711, 0.4087], ["H", "2i", 0.4012, 0.4039, 0.9504], ["H", "2i", 0.4235, 0.1125, 0.9045], ["H", "2i", 0.4607, 0.9721, 0.3146], ["Br", "2i", 0.1559, 0.1959, 0.4623], ["Br", "2i", 0.3349, 0.7746, 0.5504]], "relaxed_in": "r²SCAN+rVV10", "starting_structure": "a measured one from the Crystallography Open Database"}, "ground_state": {"method": "r²SCAN+rVV10", "program": "dft", "energy_above_hull_meV_per_atom": 339, "band_gap_eV": 1.85, "magnetic_order": "none"}, "notes_on_the_results": {"notes": ["The gap with spin–orbit coupling is HSE06's, less the 0.01 eV that the coupling takes from the gap in r²SCAN on this structure.", "The remaining notes are on the crystal's structure and ground state.", "Its volume ends 11% smaller and its cell's a ends 7% shorter than in the measured structure from which it began. The calculation leaves out thermal and zero-point expansion.", "An atom of Fe has a shortest bond of 1.90 Å, against 2.16 in the starting structure. So it may have ended in a lower spin state than the real crystal's, and then the structure, moments and gap aren't the real one's."]}, "run_times": {"this_property": ["HSE06 single point with band energies (55 atoms, 16 k-points, bands at 6 k-points): 50 s on 32 vCPUs (AMD EPYC).", "r²SCAN single point, 2 runs (55 atoms): 10 s (16 k-points) and 26 s (64 k-points) on 16 vCPUs (AMD EPYC).", "r²SCAN single point with band energies, 2 runs (55 atoms, 16 k-points): 22 s (bands at 46 k-points) and 23 s (bands at 64 k-points) on 16 vCPUs (AMD EPYC).", "r²SCAN+SOC single point with band energies (55 atoms, 16 k-points, with a search for the band edges over many further k-points): 43 s on 16 vCPUs (AMD EPYC).", "Together these used 60 vCPU-minutes.", "Of these, the runs added for a study of the band edges with spin–orbit coupling (methods run: r²SCAN, r²SCAN+SOC) used 33 vCPU-minutes.", "A calculation may also rest on runs that weren't added for it."]}}